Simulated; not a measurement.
{"formula": "Ag8Zn3Ga2", "space_group": "C2/m", "property": "plasma frequency and Fermi velocity", "method": {"name": "r²SCAN", "program": "The DFT code and BoltzTraP2 26.3.1", "known_error": "In our tests on 28 metals, its plasma frequencies missed the measured ones by 13% in the median and were mostly too high, most of all in the magnets Fe and FeSn, at 1.7 and 2.6 times the measured."}, "notes": ["BoltzTraP2 interpolated the bands from 5538 irreducible k-points. The sums over the Fermi surface are at 300 K, without spin–orbit coupling. The plasma frequency is Drude's, unscreened. All electrons are taken to have one mean free path λ, which isn't calculated. Correlations that make electrons heavier are left out."], "structure": {"cell": {"a": 11.348, "b": 7.489, "c": 5.382, "beta": 98.89}, "sites": [["Ag", "4i", 0.1954, 0, 0.2968], ["Ag", "4i", 0.4095, 0, 0.6315], ["Ag", "8j", 0.1199, 0.3127, 0.9215], ["Zn", "2a", 0, 0, 0], ["Zn", "4h", 0, 0.1734, 0.5], ["Ga", "4i", 0.1971, 0, 0.7785]], "relaxed_in": "r²SCAN", "starting_structure": "a calculated one from the Alexandria database"}, "values": {"plasma_frequency_eV": 5.23, "rms_fermi_velocity_1e5_m_per_s": 8.43, "resistivity_times_mean_free_path_1e-16_ohm_m2": 16.3, "lowest_plasma_frequency_eV": 4.93, "highest_plasma_frequency_eV": 5.68, "resistivity_times_mean_free_path_along_best_axis_1e-16_ohm_m2": 14.3, "resistivity_times_mean_free_path_along_worst_axis_1e-16_ohm_m2": 18.1}, "ground_state": {"method": "r²SCAN", "program": "dft", "energy_above_hull_meV_per_atom": 81, "magnetic_order": "none"}, "notes_on_the_results": {"notes": ["The plasma frequency is 5.68 eV at 13° from the normal to the bc plane, 5.05 at 13° from c and 4.93 along b, with a root mean square of 5.23. On their own k-mesh, these sums have 0.26 states per eV and atom at the Fermi level.", "The resistivity times λ is 14.3 × 10⁻¹⁶ Ω m² at 5° from [101], 17.0 along b and 18.1 at 23° from c, with a harmonic mean of 16.3."]}, "run_times": {"this_property": ["r²SCAN single point with band energies, 15 runs (13 atoms, 216 k-points): from 18 s (bands at 320 k-points) to 83 s (bands at 923 k-points) on 16 vCPUs, summing to 11 min.", "BoltzTraP2, band interpolation and Boltzmann transport, 4 runs (13 atoms, 5 bands): from 6 s (95 irreducible k-points) to 20 s (1,946 irreducible k-points) on 4 vCPUs (Intel Xeon), summing to 41 s.", "BoltzTraP2, band interpolation and Boltzmann transport (13 atoms, 5 bands, 5,538 irreducible k-points): 89 s on 32 vCPUs (AMD EPYC).", "Together these used 3.7 vCPU-hours."]}}